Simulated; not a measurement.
{"formula": "MoTe2", "space_group": "Cmce", "property": "spin–orbit splittings at the band edges", "method": {"name": "r²SCAN with spin–orbit coupling", "program": "dft", "known_error": "In our tests on 11 semiconductors with no atom heavier than tellurium, r²SCAN's split-off energies were typically 5% under the measured ones (in Carrier and Wei, arXiv:cond-mat/0403409), while its gaps are usually too narrow, and its spin splittings have had only one test against measurement (Sakano et al., arXiv:1205.3005)."}, "notes": ["The bands, and so the gap, were made self-consistent with spin–orbit coupling, with no atom moved.", "The crystal has an inversion, which with time reversal keeps every level twofold, so no band's spins are split.", "Coordinates of k are in the reciprocal axes of the conventional cell.", "The remaining notes are on the crystal's structure and ground state.", "Without spin–orbit coupling, a narrow gap in r²SCAN+rVV10 of a compound of Sb, Te, Hg or Tl can be too wide as well as too narrow."], "values": {"r²SCAN_gap_without_the_coupling_eV": 1.01, "r²SCAN_gap_with_the_coupling_eV": 0.98, "valence_top_at": "near k = (0.67, 0, 0.5)", "conduction_bottom_at": "near k = (0.2, 0.6, 0)", "valence_spin_splitting_meV": 0, "valence_spin_splitting_coefficient_α_eV_Å": 0, "conduction_spin_splitting_meV": 0, "conduction_spin_splitting_coefficient_α_eV_Å": 0}, "measured": ["Measured on MoTe2 (P63/mmc): band gap 1.0 eV (single crystal, resistivity versus temperature).", "Measured on MoTe2 (phase not stated): band gap 1.0 eV (layer-type structure).", "Measured on MoTe2 (phase not stated): band gap 1.0 eV (bulk)."], "structure": {"cell": {"a": 3.551, "b": 6.132, "c": 28.989}, "sites": [["Mo", "8f", 0, 0.001, 0.125], ["Te", "8f", 0, 0.1674, 0.3132], ["Te", "8f", 0, 0.1673, 0.4368]], "relaxed_in": "r²SCAN+rVV10", "starting_structure": "a calculated one from the Open Quantum Materials Database"}, "ground_state": {"method": "r²SCAN+rVV10", "program": "dft", "energy_above_hull_meV_per_atom": 12, "magnetic_order": "none"}, "notes_on_the_results": {"notes": ["Without the coupling, the valence edge at Γ has three levels within 148 meV. With it, the second pair of levels there lies 153 meV lower than the first, and the third 155 meV lower. The closest fit to one threefold level has a split-off energy of under 1 meV. That doesn't count as a value, since the fit misses one of the levels by 4.8 meV.", "Without the coupling, the conduction edge isn't a threefold level that lies clear of the other bands, so it gets no split-off energy.", "The remaining notes are on the crystal's structure and ground state.", "The crystal's relaxation began in space group C222_1 with 12 atoms in the primitive cell, and ended within 0.03 Å of the higher symmetry of space group Cmce.", "The crystal lies 12 meV per atom above another structure of this formula, a measured one (COD 9009147) in space group P6_3/mmc."]}, "run_times": {"this_property": ["r²SCAN single point, 2 runs (12 atoms): 17 s (49 k-points) and 40 s (128 k-points) on 4 vCPUs (AMD EPYC).", "r²SCAN single point with band energies (12 atoms, 49 k-points, bands at 77 k-points): 26 s on 16 vCPUs (AMD EPYC).", "r²SCAN single point with band energies, 2 runs (12 atoms, 49 k-points): 20 s (bands at 7 k-points) and 35 s (bands at 32 k-points) on 4 vCPUs (AMD EPYC).", "r²SCAN+SOC single point with band energies (12 atoms, 49 k-points, with a search for the band edges over many further k-points): 38 s on 16 vCPUs (AMD EPYC).", "Together these used 25 vCPU-minutes."]}}